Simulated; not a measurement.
{"formula": "Tl2Cu(SeO3)2", "space_group": "C2/m", "property": "relaxed structure and formation energy", "method": {"name": "r²SCAN+rVV10", "program": "our DFT code", "known_error": "On crystals of molecules or chains in our tests, it missed measured formation enthalpies by 0.07 eV per atom and volumes by 3% on average. Its competing phases and elements may have used any of our builds. Put on one zero, their energies agreed within 0.13 meV per atom in nine of ten, but about one magnetic run in fifty ended in another state."}, "notes": ["A learned potential took the relaxation's first steps, and DFT finished it. No distortion of lower symmetry was looked for, except any that an order of spins or orbitals brings, so the crystal may be unstable against one.", "The values with spin–orbit coupling rest on a further run, with no atom moved and the spins started along c. All the others leave it out. In our tests on six compounds, our DFT code and VASP differed by 0.01 eV per atom on average in the coupling's effect on the formation energy.", "The hull is built from a list of measured and predicted phases of these elements, in the same method. Most of those were relaxed by a learned potential and then loosely by DFT, which in a few left the potential's cell as it was.", "In our tests the cohesive energies of 22 transition metals missed by 0.4 eV per atom on average, and a compound carries its elements' errors in proportion.", "Without spin–orbit coupling, which lowers free atoms of Tl, Pb, Bi and Po, the cohesive energy is too high.", "A label such as O1 counts that element's sites, in the structure's order.", "The formation energy is relative to hcp Tl, fcc Cu, trigonal Se and O₂ molecules.", "Our list of phases has no other structure of this formula, so none was compared.", "r²SCAN binds monovalent Cu in oxides too weakly against divalent Cu and the metal, by about 0.1 eV for each Cu atom in our test against measurement. So it makes Cu₂O unstable against CuO and Cu, though the real one is stable.", "Its gap is called direct or indirect in the zone of the magnetic cell, which is twice as large as the crystal's primitive cell and folds its bands.", "Without a U, the gap in r²SCAN+rVV10 of a compound with moments on an open d shell can be several times too narrow.", "r²SCAN+rVV10 can choose the wrong magnetic order, or give one to a crystal that really has none."], "structure": {"cell": {"a": 11.955, "b": 5.251, "c": 7.6, "beta": 128.18}, "sites": [["Tl", "4i", 0.1856, 0, 0.7423], ["Cu", "2a", 0, 0, 0], ["Se", "4i", 0.4412, 0, 0.6805], ["O", "4i", 0.3794, 0, 0.1508], ["O", "8j", 0.1067, 0.2486, 0.2348]], "relaxed_in": "r²SCAN+rVV10", "before_relaxation": {"source": "a calculated one from the Alexandria database", "space_group": "C2/m", "cell": {"a": 12.69, "b": 5.355, "c": 8.125, "beta": 128.02}, "sites": [["Tl", "4i", 0.2, 0, 0.7493], ["Cu", "2a", 0, 0, 0], ["Se", "4i", 0.4523, 0, 0.7012], ["O", "4i", 0.3767, 0, 0.142], ["O", "8j", 0.0965, 0.248, 0.2238]]}}, "values": {"formation_energy_eV_per_atom": -0.855, "energy_above_hull_meV_per_atom": 33, "cohesive_energy_eV_per_atom": 3.7, "band_gap_eV": 1.24, "gap_is_direct": false, "least_direct_gap_eV": 1.27, "density_g_per_cm3": 6.43, "volume_Å3_per_atom": 17.05, "magnetic_order": "antiferromagnetic", "kind_of_order_is_decided_in_this_method": true, "net_moment_μB_per_formula_unit": 0.0, "formation_energy_with_spin_orbit_eV_per_atom": -0.823, "band_gap_with_spin_orbit_eV": 1.23, "dimensions_of_bonding": 1, "is_polar": false, "nearest_neighbours_Å": {"Se–O": 1.69, "Cu–O": 1.92, "Tl–O": 2.47}, "neighbours": {"Tl": "5 O (1 at 2.47, 2 at 2.72 and 2 at 2.99 Å)", "Cu": "4 O at 1.92 Å [CuO₄ square, angles 85 to 95°]", "Se": "3 O (1 at 1.69 and 2 at 1.71 Å) [SeO₃ trigonal pyramid]", "O1": "1 Se at 1.69 Å and 3 Tl (1 at 2.47 and 2 at 2.99 Å)", "O2": "1 Se at 1.71 Å, 1 Cu at 1.92 Å (Se–O–Cu 133°) and 1 Tl at 2.72 Å"}, "shortest_distances_of_other_pairs_Å": {"Tl–Tl": 3.61, "Tl–Cu": 3.76}, "lowest_mixture_of_other_formulas": [{"formula": "Tl2SeO3", "space_group": "P2_1/c", "share_of_atoms": 0.545, "formation_energy_eV_per_atom": -0.936, "structure_is_from": "OQMD"}, {"formula": "CuSeO3", "space_group": "Pbca", "share_of_atoms": 0.455, "formation_energy_eV_per_atom": -0.832, "structure_is_from": "the Materials Project"}], "energy_above_that_mixture_meV_per_atom": 33}, "notes_on_the_results": {"notes": ["Through its 5 O, Tl shares edges with 2 Tl and 1 Se, and corners with 2 Tl (Tl–O–Tl 123°), 2 Cu and 3 Se. Through its 4 O, Cu shares corners with 4 Tl and 4 Se. Through its 3 O, Se shares an edge with 1 Tl, and corners with 3 Tl and 2 Cu.", "The strongest bonds, judged by their lengths, form chains, and the shortest contact between those is Tl–O at 2.99 Å."]}, "run_times": {"relaxation_and_ground_state": ["The learned potential PET-MAD, first guess at the structure, which DFT may not use (11 atoms): 11 s on 4 vCPUs (AMD EPYC).", "Our DFT code, r²SCAN+rVV10 single point, 7 runs (11 atoms): from 11 s (45 k-points, light settings) to 30 s (72 k-points, spin-polarised, light settings) on 4 vCPUs (Intel Xeon), summing to 2.2 min.", "Our DFT code, r²SCAN+rVV10 single point, 4 runs (22 atoms, spin-polarised, light settings): from 4 s (30 k-points) to 12 s (36 k-points) on 16 vCPUs, summing to 26 s.", "Our DFT code, r²SCAN+rVV10 relaxation, 4 runs (spin-polarised): from 9 s (11 atoms, 240 k-points, 2 steps) to 29 s (11 atoms, 45 k-points, 11 steps) on 16 vCPUs, summing to 77 s.", "Our DFT code, r²SCAN+rVV10 single point with band energies, 4 runs (22 atoms, spin-polarised): from 11 s (24 k-points, bands at 12 k-points) to 53 s (120 k-points, bands at 47 k-points) on 16 vCPUs, summing to 2.2 min.", "Our DFT code, r²SCAN+rVV10+SOC single point with band energies (22 atoms, 24 k-points, bands at 12 k-points): 25 s on 16 vCPUs (AMD EPYC).", "Together these used 80 vCPU-minutes."]}}